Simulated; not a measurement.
{"formula": "Na2Cr2US6", "space_group": "C2/m", "property": "electric field gradients and quadrupole couplings", "method": {"name": "r²SCAN", "program": "dft", "known_error": "In our tests on 74 crystals, none a known magnet or with a U, 83 quadrupole couplings lay typically 10% from the measured ones, but small ones can be far off, and in four salts with nearly degenerate d orbitals Fe's Mössbauer splittings were mostly 1.6 to 3 times too large."}, "notes": ["The gradients are for atoms at rest. Vzz is the tensor's principal value of largest size. A coupling is the size of eQVzz/h, for the isotope's tabulated quadrupole moment Q (Stone, IAEA, INDC(NDS)-0833, 2021). A site's number counts its element's sites in the structure's order.", "Spin–orbit coupling is left out, which can move the gradients at and beside U. In our tests it moved some heavy elements' by next to nothing, and Bi's in Bi₂Se₃ by over half.", "The gradients are those of the magnetic state, whose order, uneven filling of the orbitals or slight distortion can give a site a gradient or an asymmetry that the structure's symmetry forbids. Where it makes a site's atoms differ, the largest is given. An NQR line leaves out the hyperfine field of that order, which would split it.", "The remaining notes are on the crystal's structure and ground state.", "A partly filled 5f shell has several states in r²SCAN, and a calculation can end in one that is up to 0.1 eV per atom above the lowest, with another gap and another ranking of the magnetic orders.", "The ground state's moments on uranium are the spins alone, without the orbital moments that spin–orbit coupling brings. The real moments on uranium, and their order, may be quite different, or they may vanish.", "r²SCAN puts the filled 5f levels of uranium too high and the empty ones too low, so the real gap may be much wider than r²SCAN's.", "The ground state's two gaps alone don't show whether spin–orbit coupling has inverted the bands.", "r²SCAN can choose the wrong magnetic order, or give one to a crystal that really has none."], "caution": "Some of these results are doubtful; see the notes after them.", "structure": {"cell": {"a": 6.244, "b": 11.103, "c": 7.03, "beta": 107.1}, "sites": [["Na", "4g", 0, 0.1622, 0], ["Cr", "4h", 0, 0.3333, 0.5], ["U", "2c", 0, 0, 0.5], ["S", "4i", 0.293, 0, 0.2905], ["S", "8j", 0.2447, 0.1822, 0.7064]], "relaxed_in": "r²SCAN", "starting_structure": "a calculated one from the Alexandria database"}, "values": {"sites": {"Na": {"Vzz_1e21_V_per_m2": -0.55, "asymmetry": 0.28, "Vzz_axis": "at 40° to its shortest bond (to S)", "isotope": "23Na", "quadrupole_coupling_size_MHz": 1.38, "highest_NQR_line_MHz": 0.7}, "Cr": {"Vzz_1e21_V_per_m2": -0.66, "asymmetry": 0.02, "isotope": "53Cr", "quadrupole_coupling_size_MHz": 2.38, "highest_NQR_line_MHz": 1.19}, "U": {"Vzz_1e21_V_per_m2": null}, "S1": {"Vzz_1e21_V_per_m2": -6.03, "asymmetry": 0.32, "isotope": "33S", "quadrupole_coupling_size_MHz": 10.1, "highest_NQR_line_MHz": 5.15}, "S2": {"Vzz_1e21_V_per_m2": -5.87, "asymmetry": 0.41, "isotope": "33S", "quadrupole_coupling_size_MHz": 9.86, "highest_NQR_line_MHz": 5.07}}}, "ground_state": {"method": "r²SCAN", "program": "dft", "energy_above_hull_meV_per_atom": 21, "magnetic_order": "ferromagnetic", "kind_of_order_is_decided_in_this_method": false}, "notes_on_the_results": {"notes": ["In 10²¹ V/m², Vzz comes out as −10.1 (asymmetry 0.96) at U. That isn't given as a value, since the f shell may be partly filled, and this calculation can't be relied on for which of its orbitals are filled.", "Where the asymmetry is near 1, Vzz's sign and axis say little.", "The remaining notes are on the crystal's structure and ground state.", "The magnetic order is undecided, since the lowest states are too close to rank with confidence.", "The gap depends on the order: in r²SCAN and on the same k-points, another state, with opposed spins and no net moment, has a gap that is 0.07 eV wider."]}, "run_times": {"this_property": ["r²SCAN single point with electric field gradients (11 atoms, 192 k-points, spin-polarised): 63 s on 16 vCPUs (Intel Xeon)."]}}